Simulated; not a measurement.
{"formula": "La4PtAsTe2", "space_group": "P2/m", "property": "optical response and colour of a metal", "method": {"name": "r²SCAN+rVV10", "program": "dft", "known_error": "In our tests on 21 metals, its reflectance near 633 nm missed the measured one by 4 percentage points in the median, but by 19 to 28 in copper, TiN and AuAl₂, and in an earlier test by 38 in VN."}, "notes": ["The spectrum is that of independent particles, without local fields or spin–orbit coupling. The free electrons' damping isn't calculated, but taken as 0.1 eV. The transitions between bands are smeared by 0.1 eV, and their lifetimes, which would smooth peaks and dips, are left out.", "A reflectance is a flat surface's at normal incidence, and the colour is that of its mirror reflection in daylight. They and ε are means over polarisations. The film is free-standing and has that mean ε, and the sunlight is AM1.5G. The sphere is far smaller than the wavelength, and a value for a range is a mean over photon energy.", "r²SCAN+rVV10 misplaces the f levels of La, so the transitions from or to them are unreliable.", "The lowest plasmon is taken as the first energy at which ε₁ rises through zero with an ε₂ under 2, or under 5 if that zero is sharp. The strongest peak of energy loss can lie far higher. Over 8 eV ε₁ often grazes zero, so the plasmon can be many eV wide, and another zero could have counted. Its energy hasn't been tested against measurement."], "structure": {"cell": {"a": 7.757, "b": 4.333, "c": 7.89, "beta": 109.3}, "sites": [["La", "2m", 0.2616, 0, 0.7719], ["La", "2n", 0.2277, 0.5, 0.2134], ["Pt", "1a", 0, 0, 0], ["As", "1e", 0.5, 0.5, 0], ["Te", "1f", 0, 0.5, 0.5], ["Te", "1g", 0.5, 0, 0.5]], "relaxed_in": "r²SCAN+rVV10", "starting_structure": "a calculated one from the Alexandria database"}, "values": {"unscreened_plasma_energy_of_free_electrons_eV": 2.26, "least_unscreened_plasma_energy_over_polarisations_eV": 1.74, "polarisation_of_plasmon_and_onset": "in the direction in which the crystal conducts best", "lowest_plasmon_eV": 13.57, "interband_onset_eV": null, "reflectance_percent": {"450 nm": 31, "550 nm": 29, "633 nm": 24, "650 nm": 24}, "permittivity_at_633_nm": {"ε1": 6.6, "ε2": 4.2}, "interband_ε2": {"0.5 eV": 31, "0.75 eV": 13, "1 eV": 8.2, "1.25 eV": 5.6, "1.5 eV": 4.7, "2 eV": 4.1, "3 eV": 7.6, "5 eV": 8.6}, "colour_CIELAB": {"L*": 60, "a*": -3, "b*": -5, "C*": 5}, "sunlight_absorbed_by_an_opaque_piece_percent": 66, "daylight_through_a_10_nm_film_percent": 56, "width_of_hyperbolic_range_eV": 0.0, "absorption_of_a_small_sphere_in_water_um2_per_um3": {"400 to 700 nm": 8.8, "700 to 1350 nm": 11}, "mean_interband_ε2_from_800_to_2500_nm": 11}, "ground_state": {"method": "r²SCAN+rVV10", "program": "dft", "energy_above_hull_meV_per_atom": 54, "magnetic_order": "none"}, "notes_on_the_results": {"notes": ["The free electrons' plasma energy is 2.26 eV (2.7 along b, 2.2 at 49° from c and 1.7 at 30° from a). The plasmon is given for light polarised in the direction in which the crystal conducts best. That polarisation's ε₁ first rises through zero at 1.36 eV, but with an ε₂ of 4.2 that is too damped to count as a plasmon. With such a loss a zero counts only if its width is under a fifth of its energy, and this one's width is 0.45 eV. The lowest zero that is sharp, or has little loss, is the plasmon at 13.57 eV.", "Up to 8 eV, the mean ε₂ of the transitions between bands has a local peak of 12 at 4.0 eV. For light polarised in the direction in which the crystal conducts best, the ε₂ of the transitions between bands is already over 1 at 0.3 eV, the lowest energy that is looked at, so no onset is given. A clear window, in which it stays under 1 just above the plasmon, is looked for only where the plasmon lies under 5 eV.", "At 633 nm, depending on the polarisation, the reflectance runs from 21 to 26%, a contrast of 5 points.", "Between 0.5 and 5 eV, a small sphere of it in water absorbs with its most prominent peak at 1.10 eV, where its cross-section for each volume is 16 μm² per μm³ and ε is −2.3 + 3.9i for the polarisation that absorbs most. By 5 eV that cross-section has risen further, to 43. The sphere's plasmon needs ε₁ near −3.5 and a small ε₂.", "From 0.68 eV to 1.35 eV, ε₁ is negative for one polarisation and positive for another, and that is the widest of several such stretches. But to count as hyperbolic it has to be larger in size than ε₂ in both, and no such range is 0.05 eV wide. Within that stretch it comes nearest at 1.09 eV, where ε is −2.7 + 4.0i at 51° from c and 5.3 + 8.7i at 32° from a."]}, "run_times": {"this_property": ["r²SCAN+rVV10 single point with independent-particle optics (8 atoms, 240 k-points, 120-point k-mesh for the optics, 176 bands, k·p interpolation between the k-points): 52 s on 16 vCPUs (AMD EPYC)."]}}